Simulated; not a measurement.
{"formula": "Na2Cu2ThS4", "space_group": "C2/m", "property": "effective masses", "method": {"name": "r²SCAN without spin–orbit coupling or phonons, as the bare bands' conductivity masses, averaged over each edge's carriers at 300 K", "program": "The DFT code and BoltzTraP2 26.3.1", "known_error": "We have no test on the bands of thorium, whose masses depend strongly on the functional."}, "notes": ["A carrier's mass is the harmonic mean over directions.", "The distance to the next band is the least at one k-point, among the states within 0.1 eV of the edge.", "In reality an actinide's 5f bands are much changed by spin–orbit coupling and by correlation, which are left out, so the figures for any edge that is made of them are only a rough guide.", "The remaining notes are on the crystal's structure and ground state.", "r²SCAN puts Cu's and Ag's filled d levels too high, so such a compound's gap is typically 0.6 to 1.1 eV too narrow, and can close."], "structure": {"cell": {"a": 14.318, "b": 3.926, "c": 7.429, "beta": 115.57}, "sites": [["Na", "4i", 0.1351, 0, 0.5737], ["Cu", "4i", 0.3171, 0, 0.0119], ["Th", "2a", 0, 0, 0], ["S", "4i", 0.2148, 0, 0.1941], ["S", "4i", 0.4885, 0, 0.2564]], "relaxed_in": "r²SCAN", "starting_structure": "a calculated one, made by putting other elements into a structure from the Materials Project or the Crystallography Open Database and relaxing it with the learned potential PET-OMat"}, "values": {"electron_mass_mₑ": 0.89, "electron_masses_by_direction_mₑ": {"along c": 0.51, "along b": 0.76, "normal to the bc plane": 12}, "electron_density_of_states_mass_mₑ": 1.4, "effective_density_of_conduction_states_at_300_K_per_cm3": 4.4e+19, "conduction_bottom_at": "Γ", "distance_to_the_next_conduction_band_eV": 0.83, "hole_mass_mₑ": 1.2, "hole_masses_by_direction_mₑ": {"along b": 0.45, "at 6° from a": 5.1, "at 6° from the normal to the ab plane": 28}, "hole_density_of_states_mass_mₑ": 2.8, "effective_density_of_valence_states_at_300_K_per_cm3": 1.2e+20, "valence_top_at": "Γ", "distance_to_the_next_valence_band_eV": 0.33}, "ground_state": {"method": "r²SCAN", "program": "dft", "energy_above_hull_meV_per_atom": 28, "magnetic_order": "none"}, "run_times": {"this_property": ["r²SCAN single point with band energies (9 atoms, 48 k-points, bands at 85 k-points): 19 s on 4 vCPUs (Intel Xeon).", "r²SCAN single point with band energies, 4 runs (9 atoms, 48 k-points): from 6 s (bands at 213 k-points) to 12 s (bands at 320 k-points) on 16 vCPUs, summing to 40 s.", "BoltzTraP2, band interpolation and Boltzmann transport (9 atoms, 3 bands, 522 irreducible k-points): 6 s on 4 vCPUs (AMD EPYC).", "Together these used 12 vCPU-minutes."]}}